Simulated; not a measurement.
{"formula": "Nb2Mo3", "space_group": "P4/mmm", "property": "optical response and colour of a metal", "method": {"name": "r²SCAN", "program": "dft", "known_error": "In our tests on 21 metals, its reflectance near 633 nm missed the measured one by 4 percentage points in the median, but by 19 to 28 in copper, TiN and AuAl₂, and in an earlier test by 38 in VN."}, "notes": ["The spectrum is that of independent particles, without local fields or spin–orbit coupling. The free electrons' damping isn't calculated, but taken as 0.1 eV. The transitions between bands are smeared by 0.1 eV, and their lifetimes, which would smooth peaks and dips, are left out.", "A reflectance is a flat surface's at normal incidence, and the colour is that of its mirror reflection in daylight. They and ε are means over polarisations. The film is free-standing and has that mean ε, and the sunlight is AM1.5G. The sphere is far smaller than the wavelength, and a value for a range is a mean over photon energy.", "The lowest plasmon is taken as the first energy at which ε₁ rises through zero with an ε₂ under 2, or under 5 if that zero is sharp. The strongest peak of energy loss can lie far higher. Over 8 eV ε₁ often grazes zero, so the plasmon can be many eV wide, and another zero could have counted. Its energy hasn't been tested against measurement."], "structure": {"cell": {"a": 3.205, "c": 16.041}, "sites": [["Nb", "2g", 0, 0, 0.1985], ["Nb", "2g", 0, 0, 0.3993], ["Mo", "1a", 0, 0, 0], ["Mo", "1d", 0.5, 0.5, 0.5], ["Mo", "2h", 0.5, 0.5, 0.0964], ["Mo", "2h", 0.5, 0.5, 0.2981]], "relaxed_in": "r²SCAN", "starting_structure": "a calculated one from the Alexandria database"}, "values": {"unscreened_plasma_energy_of_free_electrons_eV": 7.7, "least_unscreened_plasma_energy_over_polarisations_eV": 7.22, "polarisation_of_plasmon_and_onset": "none, as they are those of the mean ε", "lowest_plasmon_eV": 11.05, "interband_onset_eV": null, "reflectance_percent": {"450 nm": 57, "550 nm": 57, "633 nm": 60, "650 nm": 61}, "permittivity_at_633_nm": {"ε1": -3.8, "ε2": 24}, "interband_ε2": {"0.5 eV": 38, "0.75 eV": 33, "1 eV": 31, "1.25 eV": 35, "1.5 eV": 31, "2 eV": 23, "3 eV": 21, "5 eV": 21}, "plasmonic_quality_−ε1/ε2_at_633_nm": 0.16, "colour_CIELAB": {"L*": 80, "a*": 1, "b*": 0, "C*": 1}, "sunlight_absorbed_by_an_opaque_piece_percent": 33, "daylight_through_a_10_nm_film_percent": 18, "width_of_hyperbolic_range_eV": 0.0, "absorption_of_a_small_sphere_in_water_um2_per_um3": {"400 to 700 nm": 11, "700 to 1350 nm": 3.8}, "mean_interband_ε2_from_800_to_2500_nm": 33}, "ground_state": {"method": "r²SCAN", "program": "dft", "energy_above_hull_meV_per_atom": 14, "magnetic_order": "none"}, "notes_on_the_results": {"notes": ["The free electrons' plasma energy is 7.70 eV (7.9 across c and 7.2 along c). The mean ε₁ first rises through zero at 2.20 eV, but with an ε₂ of 24 that is too damped to count as a plasmon. The lowest zero that is sharp, or has little loss, is the plasmon at 11.05 eV.", "Up to 8 eV, the mean ε₂ of the transitions between bands has a local peak of 25 at 4.1 eV. It is already over 1 at 0.3 eV, the lowest energy that is looked at, so no onset is given. A clear window, in which it stays under 1 just above the plasmon, is looked for only where the plasmon lies under 5 eV.", "The absorption of a small sphere of it in water has no strong, clear peak between 0.5 and 5 eV, but rises to 24 μm² per μm³ by 5 eV. The sphere's plasmon needs ε₁ near −3.5 and a small ε₂.", "From 2.29 eV to 2.47 eV, ε₁ is negative for one polarisation and positive for another, and that is the widest of several such stretches. But to count as hyperbolic it has to be larger in size than ε₂ in both, and no such range is 0.05 eV wide. Within that stretch it comes nearest at 2.36 eV, where ε is 0.55 + 25i across c and −0.76 + 25i along c.", "The remaining notes are on the crystal's structure and ground state.", "The crystal lies 14 meV per atom above another structure of this formula, one built by analogy with a form of Ta₂Mo₃, in space group I4/mmm."]}, "run_times": {"this_property": ["r²SCAN single point with independent-particle optics (10 atoms, 392 k-points, 170 bands, k·p interpolation between the k-points): 2.6 min on 4 vCPUs (AMD EPYC)."]}}